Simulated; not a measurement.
{"formula": "Pd4SbAs", "space_group": "Cmc2_1", "property": "electric field gradients and quadrupole couplings", "method": {"name": "r²SCAN", "program": "dft", "known_error": "In our tests on 74 crystals, 83 quadrupole couplings of various elements lay typically 10% from the measured ones, and within 25% four times in five, though small ones can be far off."}, "notes": ["The gradients are for atoms at rest. Vzz is the tensor's principal value of largest size. A coupling is the size of eQVzz/h, for the isotope's tabulated quadrupole moment Q (Stone, IAEA, INDC(NDS)-0833, 2021). A site's number counts its element's sites in the structure's order.", "Spin–orbit coupling is left out, which can move the gradients at and beside Sb. In our tests it moved some heavy elements' by next to nothing, and Bi's in Bi₂Se₃ by over half."], "caution": "Some of these results are doubtful; see the notes after them.", "values": {"sites": {"Pd1": {"Vzz_1e21_V_per_m2": null}, "Pd2": {"Vzz_1e21_V_per_m2": null}, "Pd3": {"Vzz_1e21_V_per_m2": null}, "Pd4": {"Vzz_1e21_V_per_m2": null}, "Sb": {"Vzz_1e21_V_per_m2": -7.64, "asymmetry": 0.91, "isotope": "121Sb", "quadrupole_coupling_size_MHz": 100, "highest_NQR_line_MHz": 26.9}, "As": {"Vzz_1e21_V_per_m2": 7.26, "asymmetry": 0.56, "Vzz_axis": "along a", "isotope": "75As", "quadrupole_coupling_size_MHz": 54.6, "highest_NQR_line_MHz": 28.7}}}, "structure": {"cell": {"a": 3.546, "b": 16.667, "c": 6.753}, "sites": [["Pd", "4a", 0, 0.0332, 0], ["Pd", "4a", 0, 0.1701, 0.4076], ["Pd", "4a", 0, 0.3346, 0.5706], ["Pd", "4a", 0, 0.4174, 0.1782], ["Sb", "4a", 0, 0.2022, 0.7965], ["As", "4a", 0, 0.4443, 0.8167]], "relaxed_in": "r²SCAN", "starting_structure": "a calculated one from the Open Quantum Materials Database"}, "ground_state": {"method": "r²SCAN", "program": "dft", "energy_above_hull_meV_per_atom": 0, "magnetic_order": "none"}, "notes_on_the_results": {"notes": ["In 10²¹ V/m², Vzz comes out as −2.96 (asymmetry 0.60) at Pd1, −2.22 (asymmetry 0.73) at Pd2, −2.82 (asymmetry 0.70) at Pd3 and +1.82 (asymmetry 0.92) at Pd4. That isn't given as a value, since it's what is left of large parts that cancel, on which our codes have disagreed.", "By Löwdin's projections, As's p orbital along the axis of Vzz holds 1.11 electrons, and the two across it 1.20 each on average. These counts move charge from anions to cations, so they compare only between sites with like neighbours, and to about 0.03 electron. In our tests an imbalance of under 0.2 electron followed the gradient poorly.", "At Sb, a coarser mesh of k-points may change the gradient by up to a quarter, or by 0.04 × 10²¹ V/m² where it is small.", "Where the asymmetry is near 1, Vzz's sign and axis say little."]}, "run_times": {"this_property": ["r²SCAN single point with electric field gradients, 2 runs (12 atoms): 21 s (450 k-points) and 40 s (960 k-points) on 16 vCPUs (AMD EPYC).", "r²SCAN single point (12 atoms, 450 k-points): 33 s on 16 vCPUs (AMD EPYC).", "Together these used 25 vCPU-minutes."]}}